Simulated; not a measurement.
{"formula": "YBiSn2O7", "space_group": "Imma", "property": "Seebeck coefficient against doping and temperature", "of": {"carriers": "electrons"}, "method": {"name": "Boltzmann equation at a constant relaxation time, on r²SCAN's bands with spin–orbit coupling", "program": "The DFT code and BoltzTraP2 26.3.1", "known_error": "In our only tests with gaps over 1 eV in r²SCAN, on three oxides and TiCoSb, whose gaps reach 2.2 eV, it fell short of all 14 measured coefficients, typically by a third."}, "notes": ["BoltzTraP2 interpolated the bands from 137 k-points that symmetry leaves distinct, and misses further points near the edges by about 1 meV.", "Each mass is that of one parabolic band with as many electrons and the same conductivity or Seebeck coefficient.", "The values without an axis are for grains of all orientations side by side.", "While one sign of carrier conducts, the coefficient depends on how the relaxation time changes with energy, and not on its length. The second set of values has scattering in proportion to the density of states, which in doped crystals missed measurements by more, nearly always falling short, and sometimes had the wrong sign.", "Doping only moves the Fermi level in the static crystal's bands, which is crude at 10²¹ per cm³. Phonon drag and polarons are left out, and whether the crystal can be so doped or so heated isn't calculated.", "The remaining notes are on the crystal's structure and ground state.", "With spin–orbit coupling a gap in r²SCAN is usually too narrow, so it needn't be nearer the real one than the gap without."], "values": {"net_doping_per_cm3": [1e+18, 1e+19, 1e+20, 1e+21], "seebeck_coefficient_microvolt_per_K": {"300 K": [-439, -246, -92, -45], "600 K": [-550, -354, -180, -74], "900 K": [-627, -430, -243, -95]}, "seebeck_coefficient_with_scattering_by_density_of_states_microvolt_per_K": {"300 K": [-380, -191, -42, 13], "600 K": [-472, -275, -94, 16], "900 K": [-535, -338, -147, -4]}, "seebeck_coefficient_by_axis_microvolt_per_K": {"a": {"300 K": [-443, -251, -100, -59], "600 K": [-567, -372, -200, -93], "900 K": [-650, -453, -267, -113]}, "b": {"300 K": [-434, -241, -81, -1], "600 K": [-526, -329, -147, -25], "900 K": [-588, -391, -201, -52]}, "c": {"300 K": [-438, -245, -92, -38], "600 K": [-549, -353, -179, -56], "900 K": [-619, -422, -234, -71]}}, "conductivity_over_relaxation_time_1e18_per_ohm_m_s": {"300 K": [0.042, 0.41, 3.6, 18], "600 K": [0.033, 0.33, 2.9, 16], "900 K": [0.024, 0.24, 2.2, 14]}, "conductivity_over_relaxation_time_by_axis_1e18_per_ohm_m_s": {"a": {"300 K": [0.055, 0.54, 5.0, 33], "600 K": [0.047, 0.47, 4.3, 30], "900 K": [0.038, 0.38, 3.6, 26]}, "b": {"300 K": [0.046, 0.45, 3.7, 9.0], "600 K": [0.033, 0.32, 2.6, 8.2], "900 K": [0.02, 0.2, 1.7, 7.2]}, "c": {"300 K": [0.025, 0.25, 2.1, 11], "600 K": [0.02, 0.2, 1.7, 9.2], "900 K": [0.014, 0.14, 1.3, 7.4]}}, "fermi_level_above_the_conduction_band_bottom_eV": {"300 K": [-0.07, 0.0, 0.1, 0.29], "600 K": [-0.2, -0.08, 0.06, 0.27], "900 K": [-0.37, -0.19, 0.0, 0.24]}, "conductivity_mass_in_electron_masses": {"300 K": [0.68, 0.69, 0.79, 1.6], "600 K": [0.85, 0.86, 0.98, 1.8], "900 K": [1.2, 1.2, 1.3, 2.1]}, "seebeck_mass_in_electron_masses": {"300 K": [0.65, 0.66, 0.71, 1.5], "600 K": [0.77, 0.78, 0.87, 1.3], "900 K": [0.94, 0.94, 0.99, 1.1]}, "highest_power_factor_over_relaxation_time_1e10_W_per_m_K2_s": {"300 K": 4.2, "600 K": 11, "900 K": 16}, "doping_at_that_power_factor_per_cm3": {"300 K": 6e+20, "600 K": 4e+20, "900 K": 4e+20}, "seebeck_coefficient_at_that_power_factor_microvolt_per_K": {"300 K": -56, "600 K": -112, "900 K": -157}, "with_a_coefficient_of_at_least_100_microvolt_per_K": {"highest_power_factor_over_relaxation_time_1e10_W_per_m_K2_s": {"300 K": 3.2}, "doping_at_that_power_factor_per_cm3": {"300 K": 4e+19}, "seebeck_coefficient_at_that_power_factor_microvolt_per_K": {"300 K": -137}}, "gap_of_these_bands_eV": 2.99}, "structure": {"cell": {"a": 7.397, "b": 7.455, "c": 10.526}, "sites": [["Y", "4a", 0, 0, 0], ["Bi", "4c", 0.25, 0.25, 0.25], ["Sn", "4b", 0, 0, 0.5], ["Sn", "4d", 0.25, 0.25, 0.75], ["O", "4e", 0, 0.25, 0.1158], ["O", "4e", 0, 0.25, 0.4172], ["O", "4e", 0, 0.25, 0.8344], ["O", "16j", 0.2123, 0.0432, 0.6226]], "relaxed_in": "r²SCAN", "starting_structure": "a calculated one from the Materials Project"}, "ground_state": {"method": "r²SCAN", "program": "dft", "energy_above_hull_meV_per_atom": 9, "magnetic_order": "none"}, "notes_on_the_results": {"notes": ["The bands have a gap of 2.99 eV, against a gap of 3.49 eV without spin–orbit coupling.", "Within 0.3 eV of their bottom, the conduction bands have minima at the zone-boundary point k = (0, 0, 1) (one valley) and at the zone-boundary point k = (0, 0.5, 0.5) (2 valleys, 0.21 eV higher). Here k is in the reciprocal axes of the conventional cell. Valleys with a barrier of under 15 meV between them count as one.", "The highest power factor is sought among the dopings of 10¹⁷ to 10²¹ per cm³ that give the coefficient the carriers' own sign, and leave the Fermi level within 0.5 eV of the gap. At 300 K its coefficient is under 100 μV/K in size, so the carriers' own conduction of heat would leave a poor thermoelectric.", "The remaining notes are on the crystal's structure and ground state.", "Without spin–orbit coupling, a wide gap in r²SCAN of an oxide of Bi is typically within about 10% of the measured edge of absorption."]}, "run_times": {"this_property": ["r²SCAN+SOC single point with band energies, 3 runs (22 atoms, 3×3×3 k-mesh): from 13 s (bands at 27 k-points) to 44 s (bands at 113 k-points) on 16 vCPUs (AMD EPYC), summing to 73 s.", "BoltzTraP2, band interpolation and Boltzmann transport (22 atoms, 13 bands, 137 irreducible k-points): 5 s on 4 vCPUs (AMD EPYC).", "BoltzTraP2, band interpolation and search for valleys (22 atoms, 13 bands, 137 irreducible k-points): 3 s on 4 vCPUs (AMD EPYC).", "Together these used 20 vCPU-minutes."]}}